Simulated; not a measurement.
{"formula": "Mg14CoMnO16", "space_group": "P4/mmm", "property": "lattice thermal conductivity", "of": {"temperature_K": 300}, "method": {"name": "the phonons' Boltzmann equation with three-phonon, four-phonon and isotope scattering but none by spins, and wave-like tunnelling between branches, on forces from r²SCAN+U", "program": "The DFT code, phono3py 4.13 and FourPhonon 1.3, with our own scripts for the force constants", "known_error": "In our test of r²SCAN near 300 K on 44 crystals that are bonded in three dimensions, it lay typically 13% above single crystals' measured values and 50% above polycrystals', and one in ten was off by a factor of 2. None of those was a metal or a magnet, or held hydrogen."}, "notes": ["The conductivity is a mean over directions, for the perfect lattice as it is at 0 K, whether or not that survives to this temperature.", "The force constants were fitted to the forces in 22 randomly displaced supercells, with Born charges found by perturbation theory with PBEsol+U, on the crystal as relaxed in that, with a U of 3.32 eV on Co and 3.9 eV on Mn.", "The strongest bonds set the cubic forces' share, which says little of a loosely held atom.", "The carriers' medians are weighted by the heat that each mode carries, and that of the free path needn't be the product of the other two. These medians follow whichever modes still carry the heat, so more scattering can raise them.", "Branches are counted from the lowest at each wavevector.", "The phonons' mesh has 225 wavevectors, and a listed mode's share of the heat is that of all its equivalent wavevectors together. The modes nearest Γ also stand for the longer waves that the mesh misses, so their shares, and those of the lowest frequencies, depend on the mesh.", "Tunnelling between branches is in the conductivity, and is left out of the shares of the heat and of the medians.", "This cell is nearly made up of copies of a smaller one, whose branches it folds together, so tunnelling's share isn't settled. In our test, on structures that a learned potential relaxed and with its forces, practically pure MgO, Si and AlN in cells of 16 to 64 atoms got 11 to 25% less conductivity than in their own cells, and up to 22% of it counted as tunnelling, against under 1%.", "The crystal is taken as perfectly ordered, and any mixing of its elements on one kind of site, as in a solid solution, would usually lower the conductivity, and greatly if their masses differ widely.", "An element's sites are numbered in the order in which the structure lists them.", "The heat capacity and the diffusivity too are the vibrations' alone.", "Wavevectors q are in the reciprocal axes of the conventional cell.", "The remaining notes are on the crystal's structure and ground state.", "In our tests on oxides, the gap in r²SCAN with a U missed measured ones by 0.5 eV on average, and was about as often too wide as too narrow.", "r²SCAN+U can choose the wrong magnetic order, or give one to a crystal that really has none."], "caution": "The crystal's structure or ground state is in some doubt; see the notes after the results.", "values": {"conductivity_W_per_m_K": 27, "conductivity_by_axis_W_per_m_K": {"a": 26, "b": 26, "c": 27}, "isotopically_pure_conductivity_W_per_m_K": 28, "conductivity_in_100_nm_grains_W_per_m_K": 12, "conductivity_by_axis_within_one_100_nm_grain_W_per_m_K": {"a": 12, "b": 12, "c": 14}, "frequency_below_which_heat_is_carried_in_100_nm_grains_cm-1": {"50%": 165, "90%": 375}, "percent_of_heat_by_the_lowest_three_branches_in_100_nm_grains": 44, "lattice_thermal_diffusivity_mm2_per_s": 8.1, "isochoric_heat_capacity_MJ_per_m3_K": 3.3, "heat_carriers": {"median_free_path_nm": 160, "median_speed_km_per_s": 5.8, "median_lifetime_ps": 27, "percent_of_heat_capacity_that_carries_half_the_heat": 0.29}, "frequency_below_which_heat_is_carried_cm-1": {"50%": 93, "90%": 313}, "percent_of_heat_by_frequency_cm-1": {"0 to 50": 19, "50 to 100": 31, "100 to 150": 23, "150 to 200": 6, "200 to 250": 4, "250 to 300": 4, "300 to 350": 6, "350 to 400": 2, "over 400": 3}, "percent_of_heat_by_branch": {"1": 20, "2": 42, "3": 10, "4": 4, "5": 3, "6": 1, "7 to 96": 21}, "modes_that_carry_the_most_heat": [{"branch": 2, "at": "q = (1/5, 0, 0)", "equivalent_wavevectors": 4, "frequency_cm-1": 48, "speed_km_per_s": 5.9, "lifetime_ps": 170, "percent_of_heat": 10.1}, {"branch": 1, "at": "q = (1/5, 0, 0)", "equivalent_wavevectors": 4, "frequency_cm-1": 47, "speed_km_per_s": 5.9, "lifetime_ps": 160, "percent_of_heat": 9.4}, {"branch": 2, "at": "q = (1/5, 0, 1/9)", "equivalent_wavevectors": 8, "frequency_cm-1": 71, "speed_km_per_s": 5.9, "lifetime_ps": 78, "percent_of_heat": 8.4}, {"branch": 2, "at": "q = (1/5, 1/5, 0)", "equivalent_wavevectors": 4, "frequency_cm-1": 68, "speed_km_per_s": 6.0, "lifetime_ps": 96, "percent_of_heat": 5.1}, {"branch": 1, "at": "q = (0, 0, 1/9)", "equivalent_wavevectors": 2, "frequency_cm-1": 53, "speed_km_per_s": 5.9, "lifetime_ps": 140, "percent_of_heat": 4.7}, {"branch": 2, "at": "q = (0, 0, 1/9)", "equivalent_wavevectors": 2, "frequency_cm-1": 53, "speed_km_per_s": 5.9, "lifetime_ps": 140, "percent_of_heat": 4.7}, {"branch": 2, "at": "q = (2/5, 1/5, 0)", "equivalent_wavevectors": 8, "frequency_cm-1": 104, "speed_km_per_s": 5.6, "lifetime_ps": 34, "percent_of_heat": 2.5}, {"branch": 3, "at": "q = (1/5, 0, 1/9)", "equivalent_wavevectors": 8, "frequency_cm-1": 108, "speed_km_per_s": 8.8, "lifetime_ps": 10, "percent_of_heat": 2.4}], "heat_capacity_weighted_anharmonic_linewidth_percent_of_frequency": 0.9, "cubic_forces_at_classical_thermal_displacements_percent_of_harmonic": 13, "four_phonon_percent_of_heat_carrying_phonons_scattering": 5, "tunnelling_percent_of_conductivity": null}, "structure": {"cell": {"a": 8.454, "c": 4.227}, "sites": [["Mg", "2e", 0, 0.5, 0.5], ["Mg", "4k", 0.2488, 0.2488, 0.5], ["Mg", "4l", 0.2497, 0, 0], ["Mg", "4n", 0.2477, 0.5, 0], ["Co", "1b", 0, 0, 0.5], ["Mn", "1d", 0.5, 0.5, 0.5], ["O", "1a", 0, 0, 0], ["O", "1c", 0.5, 0.5, 0], ["O", "2f", 0, 0.5, 0], ["O", "4j", 0.2499, 0.2499, 0], ["O", "4m", 0.2519, 0, 0.5], ["O", "4o", 0.2428, 0.5, 0.5]], "relaxed_in": "r²SCAN+U (U = 2.3 eV on Co and 1.7 eV on Mn)", "starting_structure": "a calculated one from the Materials Project"}, "ground_state": {"method": "r²SCAN+U", "program": "dft", "energy_above_hull_meV_per_atom": 9, "magnetic_order": "antiferromagnetic"}, "notes_on_the_results": {"notes": ["The forces are those of the antiferromagnetic state that was calculated, at 0 K. Its spins or orbitals then have less symmetry than the crystal, so the fit averages the force constants over their domains, and misses the harmonic forces by 1.4%. Heat that the spins carry is left out, and so is their scattering of phonons. That scattering would lower the lattice's part, above all where the spins are disordered. In our test at 300 K, MnF₂, MnO and MnTe, and NiO and Fe₂O₃ with a U, came out at 0.7 to 1.4 times their measured conductivities, but Cr₂O₃ at 3.4 times.", "The conductivity would be 6% higher without four-phonon scattering, and unchanged in the relaxation-time approximation.", "Our own correction for the longest sound waves, which phono3py's mesh samples poorly, gives 19% of the conductivity.", "The grains' walls are taken to scatter every phonon. The conductivity in grains includes 1.5 W/(m K) of tunnelling, which was calculated again with the walls' scattering added to the modes' widths. The values by axis within one grain include tunnelling.", "Tunnelling isn't calculated again for the mean values without four-phonon scattering and with one isotope of each element, but is held at 1.4 W/(m K).", "By the fitted force constants, the lowest optical mode at Γ is 165 cm⁻¹, moving the atoms mostly along c, with 37% of its kinetic energy on Mn, 37% on Co, 14% on O and 11% on Mg; and the lowest mode of the waves that double the cell, at X, is 112 cm⁻¹, moving the atoms mostly perpendicular to c, with 45% of its kinetic energy on Mg (19% on Mg3 and 13% on Mg2), 31% on O (12% on O5) and 24% on Co. A mode can be low because its atoms are heavy, so these shares needn't show which atom is held most loosely.", "A separate calculation of its harmonic spectrum, by frozen waves, found no imaginary mode at its own wavevectors.", "The remaining notes are on the crystal's structure and ground state.", "The lowest calculated mixture of competing phases rests on the fitted energy of Co, with which that metal's compounds are usually off by 0.1 eV for each of its atoms, and seldom by over 0.3. Alloys and other metal-rich compounds of Co are left out in r²SCAN+U, and one of them might lower the mixture."]}, "run_times": {"this_property": ["Drawing of randomly displaced supercells: 5 s on 4 vCPUs (AMD EPYC).", "r²SCAN+U single point, 26 runs (spin-polarised): from 66 s (192 atoms, 2 k-points) to 8.2 min (320 atoms, 4 k-points) on 16 vCPUs, summing to 73 min.", "PBEsol+U single point, 2 runs (64 atoms, 16 k-points, spin-polarised): 20 to 23 s each on 16 vCPUs (AMD EPYC).", "PBEsol+U search for the lowest filling of the orbitals (64 atoms, 4 k-points, spin-polarised, light settings): 2.1 min on 16 vCPUs (AMD EPYC).", "PBEsol+U relaxation, 2 runs (64 atoms, spin-polarised): 47 s (16 k-points, 6 steps) and 49 s (96 k-points, 2 steps) on 16 vCPUs (AMD EPYC).", "PBEsol+U single point with band energies, 2 runs (64 atoms, 96 k-points, spin-polarised): 77 s (bands at 47 k-points) and 79 s (bands at 33 k-points) on 16 vCPUs (AMD EPYC).", "PBEsol+U DFPT permittivity and Born charges with their ground state (64 atoms, 32 k-points, further k-points of its own for the field's response, spin-polarised): 6.4 min on 16 vCPUs (AMD EPYC).", "phono3py and FourPhonon, phonon Boltzmann transport with three-phonon scattering and randomly sampled four-phonon processes, after a fit of force constants to given forces (32 atoms, 225 three-phonon q-points): 6.9 min on 16 vCPUs (Intel Xeon).", "Together these used 25 vCPU-hours."]}}